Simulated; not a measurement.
{"formula": "LiLaZr2N4", "space_group": "Cmcm", "property": "Bader charges", "method": {"name": "r²SCAN, with Bader's analysis of the density", "program": "our DFT code", "known_error": "In our tests on over 100 crystals, our DFT code's and VASP's mean charges of an element differed by 0.01 e in the median, and by about 0.3 e at most, in perchlorates, where our DFT code's match a calculation with all the electrons."}, "notes": ["A Bader charge is not an oxidation state: in a salt it's usually smaller, and in an alloy it also counts how the atoms share the space.", "Our own script averages the atoms' charges, and gives any maximum of the density on a bond between two like atoms of a non-metal or metalloid to those atoms."], "caution": "The crystal's structure or ground state is in some doubt; see the notes after the results.", "values": {"mean_charges_e": {"Li": 0.83, "La": 1.87, "Zr": 2.31, "N": -1.83}, "mean_basin_volumes_Å3": {"Li": 2.5, "La": 18.3, "Zr": 10.9, "N": 14.5}}, "structure": {"cell": {"a": 3.321, "b": 10.902, "c": 11.127}, "sites": [["Li", "4c", 0, 0.1626, 0.25], ["La", "4c", 0, 0.8968, 0.25], ["Zr", "8f", 0, 0.3652, 0.5569], ["N", "4a", 0, 0, 0], ["N", "4c", 0, 0.5645, 0.25], ["N", "8f", 0, 0.2611, 0.1086]], "relaxed_in": "r²SCAN", "starting_structure": "a calculated one from the Alexandria database"}, "ground_state": {"method": "r²SCAN", "program": "our DFT code", "energy_above_hull_meV_per_atom": 0, "magnetic_order": "none"}, "notes_on_the_results": {"notes": ["The remaining notes are on the crystal's structure and ground state.", "In r²SCAN, a gap as narrow as this crystal's is often half the real one, or less."]}, "run_times": {"this_property": ["Our DFT code, r²SCAN single point with Bader charges (16 atoms, 192 k-points): 38 s on 4 vCPUs (Intel Xeon)."]}}